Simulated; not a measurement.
{"formula": "HgIn2Te4", "space_group": "I-42m", "property": "the gap and the moments in a hybrid functional", "method": {"name": "a hybrid functional, starting from the crystal as relaxed in r²SCAN+rVV10", "program": "dft", "settings": {"hybrid": "PBE0"}, "run_in": "PBE0", "as_run": ["The DFT code calculated the crystal as relaxed in r²SCAN+rVV10, with no atom moved, in PBE0, which has 25% exact exchange at every range, with the rest of exchange and correlation from PBE."], "in_general": "Bands and any moments are made self-consistent in the hybrid from the ground state's magnetic order, with atoms held and without spin–orbit coupling. The less a crystal screens, the more exact exchange it needs. In our tests against 125 nonmagnetic solids' measured gaps, HSE06 was mostly nearer where PBE0 gave under 5 eV, which averaged 0.5 too wide. PBE0 was nearer above. Beyond 6.5 eV both fell short. The DFT code gives the levels and the moments, and our own scripts find the band edges among them.", "caveats": ["Spin–orbit coupling, which is left out, may narrow this gap. In our tests on 257 tellurides, pooled over methods from PBE and r²SCAN to hybrids and G₀W₀, it took 0.2 eV off the gap in the median, and up to 0.6.", "Two orderings of Hg and In have been reported. This is the one in I-42m, and the one in I-4 is calculated apart."]}, "notes": ["The DFT code calculated the crystal as relaxed in r²SCAN+rVV10, with no atom moved, in PBE0, which has 25% exact exchange at every range, with the rest of exchange and correlation from PBE."], "values": {"band_gap_by_PBE0_in_eV": 1.78}, "structure": {"cell": {"a": 6.217, "c": 12.663}, "sites": [["Hg", "2a", 0, 0, 0], ["In", "4d", 0, 0.5, 0.25], ["Te", "8i", 0.2794, 0.2794, 0.1131]], "relaxed_in": "r²SCAN+rVV10", "starting_structure": "a guess, made by ordering Hg and In as in a defect stannite, in the cell of an entry of the Crystallography Open Database"}, "notes_on_the_results": {"notes": ["Band gap (PBE0): 1.78 eV, direct, at Γ. Spin–orbit coupling, which is left out, may narrow this gap. In our tests on 257 tellurides, pooled over methods from PBE and r²SCAN to hybrids and G₀W₀, it took 0.2 eV off the gap in the median, and up to 0.6. r²SCAN+rVV10's own gap is 0.86 eV, and direct."]}, "run_times": {"this_calculation": ["PBE0 single point (7 atoms, 75 k-points): 23 s on 16 vCPUs (AMD EPYC).", "PBE0 single point with band energies (7 atoms, 75 k-points, bands at 4 k-points): 2.1 min on 16 vCPUs (Intel Xeon).", "Together these used 39 vCPU-minutes."]}}